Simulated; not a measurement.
{"formula": "GeSb2Se4", "space_group": "R3m", "property": "piezoelectric response", "method": {"name": "r²SCAN+rVV10, from the Berry phases and stresses of strained cells, the Born charges and the vibrations at Γ, at 0 K, with the response to a field in r²SCAN", "program": "dft", "known_error": "In our tests of r²SCAN on three crystals like wurtzite, d₃₃ was 2 to 20% from the measured one, and a soft crystal's coefficients, or those whose electrons' and atoms' parts largely cancel, can be much further off."}, "notes": ["The coefficients are the independent ones of one domain, in Voigt's notation, with x along a and y in the plane of a and b. e is for a held strain, and d for a free crystal.", "The values leave out spin–orbit coupling.", "The remaining notes are on the crystal's structure and ground state.", "With spin–orbit coupling a gap in r²SCAN+rVV10 is usually too narrow, so it needn't be nearer the real one than the gap without."], "caution": "Some of these results are doubtful; see the notes after them.", "structure": {"cell": {"a": 3.984, "c": 39.616}, "sites": [["Ge", "3a", 0, 0, 0], ["Sb", "3a", 0, 0, 0.1416], ["Sb", "3a", 0, 0, 0.5708], ["Se", "3a", 0, 0, 0.2777], ["Se", "3a", 0, 0, 0.4358], ["Se", "3a", 0, 0, 0.6987], ["Se", "3a", 0, 0, 0.8572]], "relaxed_in": "r²SCAN+rVV10", "starting_structure": "a calculated one, made by putting other elements into a structure from the Materials Project or the Crystallography Open Database and relaxing it with the learned potential PET-OMat"}, "values": {"largest_longitudinal_e_C_per_m2": null, "largest_longitudinal_d_pC_per_N": null, "largest_shear_d_pC_per_N": null, "size_of_hydrostatic_d_pC_per_N": null, "largest_longitudinal_g_mV_m_per_N": null, "largest_thickness_coupling_k2_percent": null, "largest_shear_thickness_coupling_k2_percent": null, "largest_clamped_film_e31f_C_per_m2": null, "largest_harvesting_figure_GPa": null, "e_C_per_m2": null, "d_pC_per_N": null}, "ground_state": {"method": "r²SCAN+rVV10", "program": "dft", "energy_above_hull_meV_per_atom": 45, "magnetic_order": "none"}, "notes_on_the_results": {"notes": ["The numbers that follow are only as calculated, and are too unsure to count as results. In r²SCAN+rVV10 the least direct gap is only 0.27 eV, under our limit of 0.3 eV, below which the response to a field may not be converged.", "Piezoelectric stress coefficients, with x along a and y in the plane of a and b: e₁₅ = 0.53, e₂₂ = 0.27, e₃₁ = −0.07 and e₃₃ = 0.94 C/m². Strain coefficients, for a free crystal, as calculated but too unsure to count: d₁₅ = 33.0, d₂₂ = 10.4, d₃₁ = −6.4 and d₃₃ = 32.8 pC/N.", "Elastic constants, with the atoms free and no field: C₁₁ = 92.6, C₁₂ = 28.0, C₁₃ = 21.4, C₃₃ = 36.8, C₄₄ = 23.8 and C₁₄ = 12.1 GPa.", "The longitudinal e is largest in size along c, at +0.94 C/m². Of that, +0.32 comes from the electrons with the atoms held, and +0.62 from the atoms' shifts, to which the vibration at 83 cm⁻¹ (51% Se and 49% Sb, by kinetic energy) gives +0.35.", "A plate's most nearly longitudinal thickness vibration has a coupling k² of up to 9.3%, with the plate's normal along c. Along it, the static permittivity with the cell held is 26.2, and the stiffness against stretching is 37 GPa. A shear thickness vibration's k² is up to 4.5%, with the normal along (x, y, z) = (0.00, −0.42, 0.91). Its motion is along (x, y, z) = (0.00, 0.63, 0.78), with an e of 0.59 C/m² in size and a stiffness at zero field of 19.8 GPa. The static permittivity along that normal is 42.6.", "In a film that its substrate holds in the plane, the transverse coefficient e₃₁,f, which is the charge on its faces for a stretch in the plane, is up to 0.82 C/m² in size, with the film's normal along (x, y, z) = (0.00, 0.87, 0.50). With that normal, e₃₁,f is −0.82 C/m² for a stretch along (x, y, z) = (1.00, 0.00, 0.00), against +0.01 for one across that. Of the −0.82, −0.52 comes from the electrons with the atoms held, and −0.30 from the atoms' shifts, to which the vibration at 93 cm⁻¹ (59% Se and 34% Sb, by kinetic energy) gives −0.18. The harvesting figure e₃₁,f²/ε is up to 1.5 GPa, with the normal along (x, y, z) = (0.00, 0.09, 1.00), where e₃₁,f is 0.63 C/m² in size and the film's relative permittivity is 29.6.", "In size, the largest longitudinal d is 32.8 pC/N, along c. The largest voltage coefficient g of a plate with electrodes on its faces, which is d over the free crystal's permittivity, both along its normal, is 125 mV m/N, along c. The largest shear coefficient of any cut is 39.2 pC/N in size, with the field along (x, y, z) = (0.00, −0.89, 0.45), and the shear in a plane that contains the field. The hydrostatic coefficient, which is the polarisation that an equal pressure on all sides gives, is 20.1 pC/N in size. For a field along the polar axis, in whichever sense gives the larger result, the least of the three principal strain coefficients is −6.4 pC/N.", "The remaining notes are on the crystal's structure and ground state.", "Another structure of this formula, one from OQMD in space group R-3m, lies 15 meV per atom below the crystal.", "In r²SCAN+rVV10, a gap as narrow as this crystal's is often half the real one, or less."]}, "run_times": {"this_property": ["r²SCAN+rVV10 finite-difference Γ-point phonons with their ground state (7 atoms, 256 k-points): 69 s on 16 vCPUs (AMD EPYC).", "r²SCAN DFPT permittivity and Born charges with their ground state (7 atoms, 256 k-points, 2,312-point k-mesh for the density and further k-points of its own for the field's response): 3.7 min on 16 vCPUs (AMD EPYC).", "r²SCAN+rVV10 single point with Berry-phase polarisation, 5 runs (7 atoms, 12×12×12 k-mesh): 90 s to 2.7 min each on 16 vCPUs (AMD EPYC), summing to 11 min.", "Together these used 4.2 vCPU-hours."]}}